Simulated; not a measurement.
{"fragment": "CH3O", "formula": "CH3O", "covered_by": "N(CH3)2*, 5 in the cell, or 4.5 a nm²", "face": "Mo(110)", "about": "Part of a network of reactions for the thermal atomic layer deposition of Mo on itself. The slab was cut from the crystal at rev-vdW-DF2's lattice (a = 3.149 Å), and is 6.7 Å thick, with its lowest 50% of atoms held. In rev-vdW-DF2's tests of this slab with Cl, CO and an adatom, a finer k-mesh than the energies' moved an energy of adsorption by up to 0.03 eV (1.5%), a wider cell (where the site was the same) by 0.02 eV (0.8%), and more held layers by 0.02 eV (0.9%), where the percentages are of those energies' mean size. ", "method": "Plane-wave PAW DFT in our DFT code. rev-vdW-DF2 made the structures and vibrations, from starts that learned potentials proposed, and r²SCAN+rVV10, optB88-vdW and RPBE are single points on those structures. optB88-vdW is close kin to rev-vdW-DF2, so their agreement shows little. RPBE has no dispersion, so it binds large fragments too weakly, to the slab and to each other. A star marks what is adsorbed. Energies are electronic, with no zero-point energy unless they say so. PET-MAD ran with D3 dispersion. The slab is Mo64, with its lowest 32 atoms held, in a cell of 1.12 nm² by 22.5 Å, with a dipole correction. Its k-mesh is 2×2 shifted for structures and 3×3 for energies, which are extrapolated from a Gaussian smearing of 0.2 eV. Each energy had a search for lower electronic states. rev-vdW-DF2's also tested for a magnet, and the other methods have spin only where it found one. In a bond or a structure the slab's atoms are marked (s) and the layer's (l), and z is from the slab's highest atom under the layer alone. Atoms count as bonded within 1.22 times the sum of their covalent radii plus 0.1 Å, and hollows of different stacking aren't told apart. Wavenumbers are with the slab held still, so by the reduced mass the stretch of a bond to one of its atoms is too low, by up to about half where that atom is much the lighter. The layer is held still too, so the stretch of a heavy atom's bond to one of its light atoms can be several times too low. The layer's copies are spectators, and whatever the equation names is added to them. Every structure has that same count, which stay whole on the slab but are arranged anew, and its energy is taken against the layer alone, as its own search arranged it, which needn't be the lowest way. What is added can squeeze the spectators into the rest of a small cell, which can cost more than on a wide face at this coverage. Only a metal atom that is added, bare or in a complex, may bond to spectators, and not if one of its ligands is their like. Any other bond to one counts as another species, and so as another step. Whether such a layer would form, or last at a process's temperature, isn't tested here.", "the_layer_alone_in_rev-vdW-DF2": {"copies_by_their_bonds": {"N to 2 Mo": 3, "H to 1 Mo; N to 2 Mo": 2}}, "known_errors": ["Against 9 binding energies of H, O and small molecules on Ru, Rh and Ir, derived from measurements, the mean absolute error was 0.33 eV (29% of the mean size) in rev-vdW-DF2, 0.49 (43%) in r²SCAN+rVV10, 0.33 (29%) in optB88-vdW and 0.29 (25%) in RPBE. In rev-vdW-DF2, all of them were too strong. RPBE's error is mostly that of NH₃ and two alkanes, which it binds too weakly or not at all. In rev-vdW-DF2, 7 differences between them of over 0.2 eV (0.61 on average) were 25% off, and 100% had the right sign. So rev-vdW-DF2 missed our pass mark (0.2 eV and 25%, with differences under 50% off and 85% right in sign). Trends between faces are barely tested. No measured case had a halogen, a precursor or a large ligand, or was on Mo or a compound.", "That check is of clean faces. Among spectators only two values were checked, water's binding among O on Ru and CO's barrier to burning among O on Rh (with 0.44 of a layer, against the measured 0.5), and the mean absolute error was 0.18 eV (20% of the mean size) in rev-vdW-DF2, 0.33 (37%) in r²SCAN+rVV10, 0.18 (21%) in optB88-vdW and 0.27 (30%) in RPBE. These are too few for a pass.", "A lower arrangement may exist. A fragment that is no step's reactant has seldom had such a start.", "Of 161 random states and tops on covered faces, a search twice as long from another seed found one lower by over 0.1 eV for 29 (18%), by 1.12 eV at most, and only a higher one for 25. It found one for 1 of the 2 that had none.", "In 14 random cases with no spin in the narrower cells, VASP's r²SCAN+rVV10 gave the saddles' heights over their two ends within 0.008 eV of this program's on average (1.0% of their mean size), and 0.04 eV at worst."], "search": "The learned potential PET-MAD relaxed 72 starts, and then 32 changes to the lowest. Some were set aside, as a spectator broke up (4 starts); it broke up (3 starts). Another learned potential relaxed the lowest again. DFT relaxed 3 of the proposed structures.", "reaction": "CH4(g) + H2O(g) → CH3O* + 1.5 H2(g)", "its_energy_eV": {"covered": {"rev-vdW-DF2": -0.08, "r²SCAN+rVV10": -0.12, "optB88-vdW": -0.25, "RPBE": 1.13, "range": "1.38 eV, 349% of their mean size (0.17 eV without RPBE)", "signs": "differ, but only by RPBE's"}, "clean": {"rev-vdW-DF2": -0.54, "r²SCAN+rVV10": -0.57, "optB88-vdW": -0.63, "RPBE": 0.31}}, "rise_from_the_clean_face_eV": {"rev-vdW-DF2": 0.46, "r²SCAN+rVV10": 0.45, "optB88-vdW": 0.38, "RPBE": 0.83, "range": "0.45 eV, 85% of their mean size (0.08 eV without RPBE)", "signs": "agree"}, "in_rev-vdW-DF2": {"bonded": "O to 3 Mo", "bonded_on_the_clean_face": "O to 3 Mo", "bonds_to_the_slab_Å": {"O5–Mo(s)": [2.12, 2.25, 2.31]}, "own_bonds_Å": {"C1–H2": 1.1, "C1–H3": 1.1, "C1–H4": 1.1, "C1–O5": 1.43}, "bader_charge_e": -0.65, "bader_charges_e": {"C1": 0.47, "H2": 0.0, "H3": 0.01, "H4": 0.01, "O5": -1.15}, "work_function_eV": {"the_layer_alone": 3.08, "with_it": 2.94}, "wavenumbers_cm-1": "122 170 207 255 294 378 965 1115 1119 1392 1415 1429 2901 2971 2980", "to_the_nearest_spectators_Å": ["H2–H(l) 2.03", "H3–H(l) 2.14", "H2–H(l) 2.42"], "structure_Å": "C1 0.00 0.00 2.54; H2 0.41 -0.81 3.16; H3 -1.10 -0.06 2.54; H4 0.31 0.98 2.94; O5 0.47 -0.13 1.19; Mo(s) 0.38 -1.78 -0.34; Mo(s) -0.67 0.82 -0.33; Mo(s) 2.15 0.78 -0.11; H(l) 2.42 -0.67 3.00; H(l) -3.19 -0.05 3.00; H(l) 1.72 -2.55 2.10"}, "run_times": ["a search for a fragment's layers with the learned potential PET-MAD (136 atoms): 2,316 s on 16 vCPUs (AMD EPYC).", "anneals by molecular dynamics, and relaxations with a learned potential, and not DFT (109 atoms): 113 s on one shared H100.", "relaxations with a learned potential, and not DFT, 2 runs (109 to 114 atoms): 1 to 2 s each on one shared H100.", "rev-vdW-DF2 relaxation of a slab in our DFT code, 8 runs (109 to 114 atoms): 74 to 231 s each on 16 vCPUs (AMD EPYC, Intel Xeon).", "rev-vdW-DF2 single point on a slab in our DFT code, with a search for lower electronic states, 4 runs (109 to 114 atoms): 26 to 468 s each on 16 vCPUs (AMD EPYC, Intel Xeon).", "a search for a fragment's poses with the learned potential PET-MAD (69 atoms): 102 s on 16 vCPUs (AMD EPYC).", "a search for a fragment's poses among spectators with the learned potential PET-MAD (114 atoms): 751 s on 16 vCPUs (Intel Xeon).", "r²SCAN+rVV10 single point on a slab in our DFT code, with a search for lower electronic states, 2 runs (109 to 114 atoms): 159 to 223 s each on 16 vCPUs (AMD EPYC, Intel Xeon).", "optB88-vdW single point on a slab in our DFT code, with a search for lower electronic states, 2 runs (109 to 114 atoms): 46 to 55 s each on 16 vCPUs (AMD EPYC).", "RPBE single point on a slab in our DFT code, with a search for lower electronic states, 2 runs (109 to 114 atoms): 38 to 58 s each on 16 vCPUs (AMD EPYC).", "rev-vdW-DF2 force constants of an adsorbate by finite differences in our DFT code (114 atoms): 432 s on 16 vCPUs (AMD EPYC)."]}